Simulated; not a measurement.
{"formula": "SnGe4O9", "space_group": "C2", "property": "electronic permittivity and Born charges", "method": {"name": "HSE06 perturbation theory, with the ions held, on the structure from r²SCAN", "program": "dft", "known_error": "In our tests of HSE06 on 19 crystals without moments, the electronic permittivity was typically 2% from the measured one, and at worst 35% too low."}, "notes": ["Those differ slightly, which adds to the error of any difference between the runs, and can by itself fail a check.", "The indices and the reflectance, at normal incidence, hold well below the gap and above the vibrations, and the polarisability is by Clausius and Mossotti's relation. A single permittivity is a mean over directions, and the single index and the reflectance follow from the mean electronic permittivity. The principal indices are listed lowest first, and the birefringence is their spread.", "Tensors have x along a and y in the plane of a and b, and a Born tensor is that of the atom at its site's listed position, with a row for each direction of the field. An element's sites are numbered in the structure's order.", "The structure's stability wasn't tested in HSE06.", "The values leave out spin–orbit coupling.", "The remaining notes are on the crystal's structure and ground state.", "The gap in r²SCAN is typically 20 to 30% too narrow, by our tests."], "caution": "Some of these results are doubtful; see the notes after them.", "structure": {"cell": {"a": 7.385, "b": 11.504, "c": 4.645, "beta": 114.76}, "sites": [["Sn", "2a", 0, 0, 0], ["Ge", "2a", 0, 0.708, 0], ["Ge", "2b", 0, 0.5318, 0.5], ["Ge", "4c", 0.2198, 0.3108, 0.3185], ["O", "2a", 0, 0.2709, 0], ["O", "4c", 0.1059, 0.8385, 0.8445], ["O", "4c", 0.1307, 0.5981, 0.8642], ["O", "4c", 0.1983, 0.4434, 0.4966], ["O", "4c", 0.22, 0.7045, 0.3933]], "relaxed_in": "r²SCAN", "starting_structure": "a calculated one from the Open Quantum Materials Database"}, "values": {"electronic_permittivity": 3.57, "refractive_index": 1.89, "principal_refractive_indices": [1.853, 1.888, 1.924], "birefringence": 0.071, "reflectance_below_the_gap": 0.095, "electronic_polarisability_Å3_per_formula_unit": 19.7, "electronic_permittivity_tensor": [[3.56, 0, 0.13], [0, 3.57, 0], [0.13, 0, 3.57]], "born_charges_e": [{"site": "Sn", "mean": 3.3, "tensor": [[3.46, 0, 0.76], [0, 3.71, 0], [0.8, 0, 2.73]]}, {"site": "Ge1", "mean": 4.15, "tensor": [[3.58, 0, -0.5], [0, 4.27, 0], [-0.29, 0, 4.61]]}, {"site": "Ge2", "mean": 3.61, "tensor": [[3.84, 0, 0.05], [0, 3.86, 0], [0.29, 0, 3.12]]}, {"site": "Ge3", "mean": 3.65, "tensor": [[3.75, -0.27, 0.23], [-0.06, 3.33, 0.16], [0, 0.23, 3.87]]}, {"site": "O1", "mean": -2.06, "tensor": [[-2.11, 0, -1.31], [0, -1.52, 0], [-1.03, 0, -2.56]]}, {"site": "O2", "mean": -2.13, "tensor": [[-2.46, 0.4, 0.64], [0.24, -2.28, -0.17], [0.59, -0.3, -1.64]]}, {"site": "O3", "mean": -2.02, "tensor": [[-2.06, 0.62, 0.11], [0.59, -2.16, -0.4], [0.09, -0.45, -1.84]]}, {"site": "O4", "mean": -2.12, "tensor": [[-2.16, 0.8, -0.2], [0.81, -2.27, -0.5], [-0.28, -0.6, -1.91]]}, {"site": "O5", "mean": -1.88, "tensor": [[-1.44, -0.22, -0.27], [-0.19, -1.77, -0.42], [-0.28, -0.31, -2.42]]}]}, "ground_state": {"method": "r²SCAN", "program": "dft", "energy_above_hull_meV_per_atom": 73, "magnetic_order": "none"}, "notes_on_the_results": {"notes": ["The field's k-mesh was a little too coarse. So HSE06's response is corrected by two thirds of the change that r²SCAN shows from that mesh to a converged one, since HSE06's electronic permittivity changed by about that share in our tests. Uncorrected, the mean electronic permittivity is 3.53.", "The remaining notes are on the crystal's structure and ground state.", "In a separate calculation of its elastic constants at 0 K, a strain lowered the structure's energy, so it came out mechanically unstable. These values are for it undistorted."]}, "run_times": {"this_property": ["HSE06 single point (14 atoms, 16 k-points): 18 s on 16 vCPUs (AMD EPYC).", "HSE06 DFPT permittivity and Born charges with their ground state (14 atoms, 16 k-points): 4.5 min on 16 vCPUs (AMD EPYC).", "r²SCAN DFPT permittivity and Born charges with their ground state (14 atoms, 16 k-points): 78 s on 4 vCPUs (AMD EPYC).", "r²SCAN DFPT permittivity and Born charges with their ground state (14 atoms, 54 k-points, further k-points of its own for the field's response): 11 s on 16 vCPUs (AMD EPYC).", "Together these used 84 vCPU-minutes."]}}